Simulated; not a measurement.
{"formula": "AgGaO2", "space_group": "R-3m", "property": "the elastic constants, and the bulk, shear and Young's moduli, in a hybrid", "method": {"name": "small strains in a hybrid, starting from the crystal as relaxed in HSEsol", "program": "dft", "run_in": "HSEsol", "as_run": ["The DFT code strained the relaxed crystal in HSEsol. Its stresses are corrected for a coarse k-mesh by runs of r²SCAN."], "in_general": "The crystal is strained slightly along each independent direction, in the hybrid that relaxed it and its own magnetic order. Each cell's atoms are relaxed on a coarse k-mesh, and r²SCAN's change of stress on a fine one corrects for that, except in a magnetic or correlated insulator, or where a strain nearly closes r²SCAN's gap. The moduli are Hill's means at 0 K. The DFT code relaxes the crystal and each strained cell's atoms, and gives the stresses. Our own scripts combine them and fit the constants."}, "notes": ["The DFT code strained the relaxed crystal in HSEsol. Its stresses are corrected for a coarse k-mesh by runs of r²SCAN."], "caution": "Some of these results are doubtful; see the notes after them.", "structure": {"cell": {"a": 2.965, "c": 18.383}, "sites": [["Ag", "3a", 0, 0, 0], ["Ga", "3b", 0, 0, 0.5], ["O", "6c", 0, 0, 0.1126]], "relaxed_in": "HSEsol", "starting_structure": "a calculated one from the Open Quantum Materials Database"}, "values": {"bulk_modulus_in_GPa": 171, "shear_modulus_in_GPa": 51, "Young's_modulus_in_GPa": 139}, "notes_on_the_results": {"notes": ["Elastic constants in GPa (atoms relaxed under strains of about 1%, x along a and y in the plane of a and b): C₁₁ = 272, C₁₂ = 98.5, C₁₃ = 88.0, C₃₃ = 486, C₄₄ = 14.0, C₁₄ = 2.3.", "A polycrystal, by Hill's mean: bulk modulus 171 GPa, shear modulus 51.1 GPa, Young's modulus 139 GPa, Poisson's ratio 0.36. The crystal is so anisotropic that the mean is only a rough guide, since Reuss's and Voigt's bounds put the shear modulus between 28.9 and 73.3 GPa.", "Held at HSEsol's lattice and not its own, and with its atoms relaxed, r²SCAN gives a bulk modulus of 181 GPa and a shear modulus of 45.2 GPa."]}, "run_times": {"this_calculation": ["r²SCAN relaxation in a fixed cell for the elastic constants, 5 runs (4 atoms, 400 k-points): from 8 s (3 steps) to 13 s (4 steps) on 4 vCPUs, summing to 53 s.", "HSEsol relaxation in a fixed cell for the elastic constants, 4 runs (4 atoms, 100 k-points): from 20 s (3 steps) to 61 s (4 steps) on 16 vCPUs, summing to 2.4 min.", "r²SCAN single point for the elastic constants, 8 runs (4 atoms): from 4 s (100 k-points) to 7 s (400 k-points) on 4 vCPUs (Intel Xeon), summing to 42 s.", "Together these used 44 vCPU-minutes."]}}